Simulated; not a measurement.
{"guest": "Si", "face": "Mo₃Si(110)", "about": "Si in place of Mo, from the face inwards. That bears on whether it gathers at the face of a growing film of Mo3Si, or is buried in it. The face was cut from the crystal with a = 4.89 Å, with Si outermost.", "method": "Plane-wave PAW DFT in VASP 6.6.1, with its usual datasets at 450 eV. rev-vdW-DF2 made the structures, from the proposals of the learned potential PET-MAD. RPBE, BEEF-vdW and r²SCAN+rVV10 are single points on those, with all lengths scaled to each one's own lattice. The face is an ideal one, in a small cell with no other defect, and energies are electronic unless they say otherwise. The slab is Mo36Si16, 10.1 Å thick with its lowest 16 atoms held, in a cell of 0.68 nm² by 23.9 Å. Its k-mesh is 3×3 for structures and 4×4 shifted for energies, which are extrapolated from a Gaussian smearing of 0.2 eV, and have a dipole correction. The slab's runs have no spin, and each state was tested for a magnet from one start in rev-vdW-DF2. Against rev-vdW-DF2's, lengths are +0.8% in RPBE, +0.4% in BEEF-vdW, -0.2% in r²SCAN+rVV10. The guest is counted from solid Si, and the atom that it replaces from solid Mo, which needn't be in equilibrium with this compound.", "search": "One Mo atom was replaced in each of 4 of its planes. At each site, PET-MAD relaxed 32 starts up to 1.5 Å off the site, and DFT the lowest one or two that stayed within 2.4 Å of it and left the other atoms on theirs. Any structure in which whole planes of the film had slid was set aside, even if lower, since these values are for the unfaulted film. The guest may be lower between the atoms, on top of the face, or where a neighbour has filled the site, none of which is sought here, and nor is any barrier.", "known_errors": ["Our check against measurements, mostly quoted ones, had only lone atoms in pure metals, with no halogen and only two on a lattice site. It added the interstitials' zero-point energies. For the deepest H's energy against the enthalpy of solution in the bulk, in 14 cases (H), rev-vdW-DF2 was off by a mean 0.11 eV (24% of their mean size), and by 21% in the changes between them, which met our mark. The first figure is 42% in RPBE, 52% in BEEF-vdW and 23% in r²SCAN+rVV10. For the face's state against the deepest, beside the enthalpy of segregation, in 15 cases (C, S, Si and H), rev-vdW-DF2 was off by a mean 0.29 eV (23% of their mean size), and by 56% in the changes between them, which missed our mark. The first figure is 25% in RPBE, 25% in BEEF-vdW and 30% in r²SCAN+rVV10. Those on a lattice site were off by 0.70 eV (50%) and 0.75 eV (79%), against measurements that we had marked beforehand as weak.", "In random samples, the differences between a case's states and tops moved by a mean 0.01 eV (1% of their mean size) and at most 0.10 eV, in 174 cases, with two more k-points each way in rev-vdW-DF2. Lone atoms' formation energies then moved by a mean 0.01 eV (1% of their mean size) and at most 0.14 eV, in 171 cases. The Bader charges' grid wasn't tested.", "Our DFT code, a second code with its own datasets, differed on the energies between states and tops by a mean 0.02 eV (1% of their mean size) and at most 0.14 eV, in 122 cases, and in r²SCAN+rVV10 by a mean 0.02 eV (1% of their mean size) and at most 0.15 eV, in 122 cases. It didn't repeat the formation energies.", "On lattice sites, a larger slab moved those differences in rev-vdW-DF2 by a mean 0.11 eV (13% of their mean size) and at most 0.53 eV, in 18 cases, and the formation energies by a mean 0.09 eV (5% of their mean size) and at most 0.59 eV, in 20 cases.", "Between the atoms, a larger slab moved those differences in rev-vdW-DF2 by a mean 0.08 eV (4% of their mean size) and at most 0.37 eV, in 9 cases, and the formation energies by a mean 0.05 eV (4% of their mean size) and at most 0.20 eV, in 9 cases.", "With three times the starts, on the same potential, 1 of 119 states and 1 of 15 tops were new or over 0.05 eV lower."], "sites": [{"site_under_the_outermost_atoms_Å": 0.6, "the_guest_lies": "in the site", "formation_energy_eV": {"rev-vdW-DF2": 0.88, "RPBE": 0.97, "BEEF-vdW": 0.98, "r²SCAN+rVV10": 1.07, "range": "0.19 eV, 19% of their mean size", "signs": "agree"}, "energy_over_that_at_4.1_Å_eV": {"rev-vdW-DF2": -0.17, "RPBE": -0.04, "BEEF-vdW": -0.05, "r²SCAN+rVV10": -0.09, "range": "0.13 eV, of values near zero", "signs": "agree"}, "in_rev-vdW-DF2": {"move_off_the_site_Å": 0.29, "height_over_the_clean_face's_outermost_atoms_Å": -0.7, "nearest_neighbours_Å": {"Mo": [2.52, 2.71, 2.71, 2.98, 2.99], "Si": [2.59, 2.6, 2.64, 3.06]}, "bader_charge_e": -0.01, "largest_move_of_a_film_atom_Å": 0.14, "it_and_its_neighbours_Å": "Si 0.00 0.00 -0.70; Mo -1.59 1.13 -2.30; Si -1.04 -2.26 0.01; Si 1.79 1.75 0.01; Si 0.43 -0.30 -3.29; Mo 1.14 -2.31 -1.54; Mo 2.56 -0.30 -1.54; Mo -1.76 -1.73 -2.38; Mo 1.05 2.24 -2.38; Si -2.42 1.72 0.07"}}, {"site_under_the_outermost_atoms_Å": 1.5, "the_guest_lies": "beside or over the vacancy, rather than in it", "formation_energy_eV": {"rev-vdW-DF2": 0.42, "RPBE": 0.44, "BEEF-vdW": 0.49, "r²SCAN+rVV10": 0.53, "range": "0.11 eV, 23% of their mean size", "signs": "agree"}, "energy_over_that_at_4.1_Å_eV": {"rev-vdW-DF2": -0.64, "RPBE": -0.57, "BEEF-vdW": -0.55, "r²SCAN+rVV10": -0.63, "range": "0.09 eV, 15% of their mean size", "signs": "agree"}, "in_rev-vdW-DF2": {"move_off_the_site_Å": 0.87, "height_over_the_clean_face's_outermost_atoms_Å": -0.66, "nearest_neighbours_Å": {"Si": [2.4, 2.4], "Mo": [2.48, 2.48, 2.81, 2.81]}, "bader_charge_e": -0.08, "largest_move_of_a_film_atom_Å": 0.12, "it_and_its_neighbours_Å": "Si 0.00 0.00 -0.66; Si -0.81 2.14 0.04; Si 0.81 -2.14 0.05; Mo 1.33 1.90 -1.54; Mo -1.33 -1.90 -1.54; Mo 2.76 -0.47 -0.58; Mo -2.76 0.47 -0.58"}}, {"site_under_the_outermost_atoms_Å": 2.4, "the_guest_lies": "in the site", "formation_energy_eV": {"rev-vdW-DF2": 0.96, "RPBE": 0.92, "BEEF-vdW": 0.94, "r²SCAN+rVV10": 1.06, "range": "0.14 eV, 14% of their mean size", "signs": "agree"}, "energy_over_that_at_4.1_Å_eV": {"rev-vdW-DF2": -0.1, "RPBE": -0.1, "BEEF-vdW": -0.1, "r²SCAN+rVV10": -0.1, "range": "0.00 eV, of values near zero", "signs": "agree"}, "in_rev-vdW-DF2": {"move_off_the_site_Å": 0.25, "height_over_the_clean_face's_outermost_atoms_Å": -2.57, "nearest_neighbours_Å": {"Mo": [2.41, 2.43, 2.75, 2.76, 2.79, 2.79], "Si": [2.49, 2.54, 2.79, 2.8]}, "bader_charge_e": -0.06, "largest_move_of_a_film_atom_Å": 0.25, "it_and_its_neighbours_Å": "Si 0.00 0.00 -2.57; Mo 1.22 -0.86 -0.68; Mo -1.59 1.13 -4.02; Si 1.95 -1.38 -3.27; Si -0.83 0.59 -0.24; Mo -0.22 -1.35 -4.96; Mo 1.21 0.66 -4.96; Mo -0.32 -2.77 -2.40; Mo 2.50 1.23 -2.40; Si -2.37 -1.32 -3.23; Si 0.46 2.68 -3.23"}}, {"site_under_the_outermost_atoms_Å": 4.1, "the_guest_lies": "in the site", "formation_energy_eV": {"rev-vdW-DF2": 1.06, "RPBE": 1.01, "BEEF-vdW": 1.04, "r²SCAN+rVV10": 1.16, "range": "0.15 eV, 14% of their mean size", "signs": "agree"}, "in_rev-vdW-DF2": {"move_off_the_site_Å": 0.11, "height_over_the_clean_face's_outermost_atoms_Å": -4.02, "nearest_neighbours_Å": {"Mo": [2.36, 2.4], "Si": [2.68, 2.71, 2.73, 2.85]}, "bader_charge_e": 0.06, "largest_move_of_a_film_atom_Å": 0.11, "it_and_its_neighbours_Å": "Si 0.00 0.00 -4.02; Mo -1.31 0.91 -5.76; Mo 1.48 -1.06 -2.45; Si -2.10 1.47 -3.24; Si 2.14 1.46 -3.24; Si -0.68 -2.52 -3.25; Si 0.75 -0.55 -6.72"}}], "run_times": ["rev-vdW-DF2 single points on a crystal at several volumes in VASP, 3 runs (1 to 8 atoms): 353 to 710 s each on 16 vCPUs (AMD EPYC).", "RPBE single points on a crystal at several volumes in VASP, 3 runs (1 to 8 atoms): 23 to 120 s each on 16 vCPUs (AMD EPYC).", "BEEF-vdW single points on a crystal at several volumes in VASP, 3 runs (1 to 8 atoms): 395 to 517 s each on 16 vCPUs (AMD EPYC, Intel Xeon).", "r²SCAN+rVV10 single points on a crystal at several volumes in VASP, 3 runs (1 to 8 atoms): 94 to 455 s each on 16 vCPUs (AMD EPYC).", "a search with the learned potential PET-MAD, 5 runs (52 atoms): 30 to 58 s each on 16 vCPUs (AMD EPYC, Intel Xeon).", "rev-vdW-DF2 relaxation of a slab in VASP, with the learned potential PET-MAD choosing the steps, 7 runs (52 atoms): 628 to 1,618 s each on 16 vCPUs (AMD EPYC, Intel Xeon).", "rev-vdW-DF2 single point on a slab in VASP, with Bader's charges by critic2, 5 runs (52 atoms): 570 to 877 s each on 16 vCPUs (AMD EPYC, Intel Xeon).", "RPBE, BEEF-vdW and r²SCAN+rVV10 single points on a slab in VASP, 5 runs (52 atoms): 1,904 to 2,684 s each on 16 vCPUs (AMD EPYC, Intel Xeon).", "rev-vdW-DF2 test for spin in VASP, 5 runs (52 atoms): 1,137 to 1,617 s each on 16 vCPUs (AMD EPYC, Intel Xeon)."]}